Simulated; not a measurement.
{"formula": "Zr4Ni3Ir", "space_group": "Pmm2", "property": "orbital make-up of the electronic states", "method": {"name": "r²SCAN, with Löwdin's projections of the states", "program": "our DFT code", "known_error": "In our tests on 61 crystals, our DFT code and VASP agreed within 0.05 eV on a centre and 1 point on a share nine times in ten, but another choice of orbitals often changes a share by 10 to 60% of itself, and typically moves a centre by 0.1 eV, or by 0.3 for an early metal's d and 0.7 for a metal's p."}, "notes": ["Our DFT code projects the states on free atoms' orbitals, made orthogonal by Löwdin's method, and our own script averages over energy, so counts and shares are approximate.", "A shell's centre is the mean energy of the middle 80% of its filled states, over all its element's atoms, and its marks are the means around their 10% and 90% points. Its count includes its share of the bonds, so a formally empty shell has one too.", "Energies are from the Fermi level, and states are counted down to −12 eV, or −17 for Zr 4d. A shell may have gaps between its marks, so its centre is a mean and needn't be a level. Weight in a distant band can pull a mark far out, and the centre too.", "Densities of states are of both spins, and are converged to about 5%, except beside narrow peaks and in dips. Those at the Fermi level are averaged over about 0.1 eV, so beside a steep edge they take in its tail.", "The rest of the states lies in shells that aren't named, such as most elements' outer s, or in no orbital, as between the atoms. Most metals' empty p shells aren't projected on, so their neighbours' counts and shares take in part of that weight.", "These states are calculated without spin–orbit coupling, which would split Ir 5d."], "structure": {"cell": {"a": 3.309, "b": 4.125, "c": 10.019}, "sites": [["Zr", "1a", 0, 0, 0], ["Zr", "1b", 0, 0.5, 0.2855], ["Zr", "1c", 0.5, 0, 0.5041], ["Zr", "1d", 0.5, 0.5, 0.7781], ["Ni", "1a", 0, 0, 0.7214], ["Ni", "1b", 0, 0.5, 0.5603], ["Ni", "1c", 0.5, 0, 0.2368], ["Ir", "1d", 0.5, 0.5, 0.0557]], "relaxed_in": "r²SCAN", "starting_structure": "a calculated one from the Alexandria database"}, "values": {"filled_shells": {"Zr 4d": {"electrons_per_atom": 3.1, "centre_eV": -2.32, "lower_mark_eV": -4.4, "upper_mark_eV": -0.3}, "Ni 3d": {"electrons_per_atom": 8.8, "centre_eV": -2.22, "lower_mark_eV": -3.3, "upper_mark_eV": -1.3}, "Ir 5d": {"electrons_per_atom": 8.0, "centre_eV": -3.29, "lower_mark_eV": -4.6, "upper_mark_eV": -1.5}}, "states_at_the_fermi_level_per_eV_per_atom": 0.67, "mean_states_per_eV_per_atom_in_ranges_from_the_fermi_level": {"−1.5 to 0 eV": 0.74, "−0.3 to 0 eV": 0.84, "0 to 0.3 eV": 0.52, "0 to 1.5 eV": 0.85}, "shares_at_the_fermi_level_percent": {"Zr 4d": 60, "Ni 3d": 15, "Ir 5d": 4, "the rest": 21}, "states_at_the_fermi_level_per_eV_per_atom_of_its_element": {"Zr 4d": 0.81, "Ni 3d": 0.26, "Ir 5d": 0.24}}, "ground_state": {"method": "r²SCAN", "program": "our DFT code", "energy_above_hull_meV_per_atom": 9, "magnetic_order": "none"}, "notes_on_the_results": {"notes": ["Within 1.5 eV of the Fermi level the density of states, per eV and atom and averaged over about 0.1 eV, is highest (1.77) at the lower end of that range. Within 1.5 eV of the Fermi level it is lowest (0.51) at +0.15 eV."]}, "run_times": {"this_property": ["Our DFT code, r²SCAN single point with density of states (8 atoms, 396 k-points, 2,240-point k-mesh for the density of states): 44 s on 16 vCPUs (AMD EPYC)."]}}